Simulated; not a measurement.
{"formula": "Cs2NiMnS4", "space_group": "Fddd", "property": "orbital make-up of the electronic states", "method": {"name": "r²SCAN+rVV10, with Löwdin's projections of the states", "program": "our DFT code", "known_error": "In our tests on 61 crystals, our DFT code and VASP agreed within 0.05 eV on a centre and 1 point on a share nine times in ten, but another choice of orbitals often changes a share by 10 to 60% of itself, and typically moves a centre by 0.1 eV, or by 0.3 for an early metal's d and 0.7 for a metal's p."}, "notes": ["Our DFT code projects the states on free atoms' orbitals, made orthogonal by Löwdin's method, and our own script averages over energy, so counts and shares are approximate.", "A shell's centre is the mean energy of the middle 80% of its filled states, over all its element's atoms, and its marks are the means around their 10% and 90% points. Its count includes its share of the bonds, so a formally empty shell has one too.", "Energies are from the Fermi level, and states are counted down to −12 eV, or −17 for Cs 5p and S 3p. A shell may have gaps between its marks, so its centre is a mean and needn't be a level. Weight in a distant band can pull a mark far out, and the centre too.", "Densities of states are of both spins, and are converged to about 5%, except beside narrow peaks and in dips. Those at the Fermi level are averaged over about 0.1 eV, so beside a steep edge they take in its tail.", "The empty d shell of Cs isn't projected on, though those of Ca, Sr and Ba are. So the other atoms' figures take in part of that weight, and can read up to about a fifth higher than they would beside one of those three.", "The rest of the states lies in shells that aren't named, such as most elements' outer s, or in no orbital, as between the atoms. Most metals' empty p shells aren't projected on, so their neighbours' counts and shares take in part of that weight.", "These states are calculated without spin–orbit coupling, which would split Cs 5p.", "The remaining notes are on the crystal's structure and ground state.", "Without a U, r²SCAN+rVV10 can turn an insulating sulfide or selenide with moments into a metal, as r²SCAN did GaV₄S₈ in our tests, though most such metals had no gap in HSE06 either.", "r²SCAN+rVV10 can give a metal moments that are too large, or that the real one lacks, and can choose the wrong order."], "caution": "The crystal's structure or ground state is in some doubt; see the notes after the results.", "values": {"filled_shells": {"Cs 5p": {"electrons_per_atom": 6.0, "centre_eV": -8.35, "lower_mark_eV": -8.6, "upper_mark_eV": -8.0}, "Ni 3d": {"electrons_per_atom": 8.5, "centre_eV": -2.62, "lower_mark_eV": -4.3, "upper_mark_eV": -0.6}, "Mn 3d": {"electrons_per_atom": 5.4, "centre_eV": -3.02, "lower_mark_eV": -4.4, "upper_mark_eV": -0.8}, "S 3p": {"electrons_per_atom": 4.8, "centre_eV": -2.9, "lower_mark_eV": -4.6, "upper_mark_eV": -0.7}}, "states_at_the_fermi_level_per_eV_per_atom": 0.34, "mean_states_per_eV_per_atom_in_ranges_from_the_fermi_level": {"−1.5 to 0 eV": 0.59, "−0.3 to 0 eV": 0.32, "0 to 0.3 eV": 0.31, "0 to 1.5 eV": 0.33}, "shares_at_the_fermi_level_percent": {"S 3p": 55, "Mn 3d": 22, "Ni 3d": 20, "the rest": 4}, "states_at_the_fermi_level_per_eV_per_atom_of_its_element": {"Ni 3d": 0.53, "Mn 3d": 0.58, "S 3p": 0.37}}, "structure": {"origin_choice": 2, "cell": {"a": 5.502, "b": 13.53, "c": 24.192}, "sites": [["Cs", "16g", 0.125, 0.125, 0.3013], ["Ni", "8a", 0.125, 0.125, 0.125], ["Mn", "8b", 0.125, 0.125, 0.625], ["S", "32h", 0.1227, 0.2856, 0.825]], "relaxed_in": "r²SCAN+rVV10", "starting_structure": "a calculated one from the Alexandria database"}, "ground_state": {"method": "r²SCAN+rVV10", "program": "our DFT code", "energy_above_hull_meV_per_atom": 44, "magnetic_order": "antiferromagnetic", "kind_of_order_is_decided_in_this_method": false}, "notes_on_the_results": {"notes": ["Within 1.5 eV of the Fermi level the density of states, per eV and atom and averaged over about 0.1 eV, is highest (1.12) at −0.45 eV. It stays above half of that from −1.08 to −0.28 eV. Within 1.5 eV of the Fermi level it is lowest (0.002) at the upper end of that range.", "The remaining notes are on the crystal's structure and ground state.", "The magnetic order is undecided, since the lowest states are too close to rank with confidence."]}, "run_times": {"this_property": ["Our DFT code, r²SCAN+rVV10 single point with density of states (16 atoms, 7×7×7 k-mesh, 13×13×13 k-mesh for the density of states, spin-polarised): 18 min on 16 vCPUs (Intel Xeon)."]}}